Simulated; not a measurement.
{"formula": "Ag4CdSi2S7", "space_group": "Cc", "property": "spin–orbit splittings at the band edges", "method": {"name": "r²SCAN with spin–orbit coupling", "program": "dft", "known_error": "In our tests on 11 semiconductors with no atom heavier than tellurium, r²SCAN's split-off energies were typically 5% under the measured ones (in Carrier and Wei, arXiv:cond-mat/0403409), while its gaps are usually too narrow, and its spin splittings have had only one test against measurement (Sakano et al., arXiv:1205.3005)."}, "notes": ["The bands, and so the gap, were made self-consistent with spin–orbit coupling, with no atom moved.", "Coordinates of k are in the reciprocal axes of the conventional cell.", "The remaining notes are on the crystal's structure and ground state.", "r²SCAN puts Cu's and Ag's filled d levels too high, so such a compound's gap is typically 0.6 to 1.1 eV too narrow, and can close."], "structure": {"cell": {"a": 17.219, "b": 6.712, "c": 10.566, "beta": 93.35}, "sites": [["Ag", "4a", 0, 0.1034, 0], ["Ag", "4a", 0.0675, 0.2875, 0.3618], ["Ag", "4a", 0.219, 0.3033, 0.077], ["Ag", "4a", 0.2705, 0.1688, 0.46], ["Cd", "4a", 0.426, 0.1659, 0.1719], ["Si", "4a", 0.1362, 0.1856, 0.7157], ["Si", "4a", 0.3457, 0.3276, 0.7883], ["S", "4a", 0.0475, 0.3237, 0.8185], ["S", "4a", 0.1088, 0.1121, 0.1717], ["S", "4a", 0.1591, 0.3472, 0.5535], ["S", "4a", 0.2416, 0.1769, 0.8528], ["S", "4a", 0.3173, 0.3661, 0.2633], ["S", "4a", 0.3861, 0.1952, 0.6218], ["S", "4a", 0.4312, 0.2795, 0.9381]], "relaxed_in": "r²SCAN", "starting_structure": "a guess, made by putting other elements into another crystal's structure, and relaxing or resizing it with learned potentials"}, "values": {"r²SCAN_gap_without_the_coupling_eV": 1.71, "r²SCAN_gap_with_the_coupling_eV": 1.7, "valence_top_at": "near k = (0.04, 0.54, 0)", "conduction_bottom_at": "Γ", "valence_spin_splitting_meV": 4, "conduction_spin_splitting_meV": 0, "conduction_spin_splitting_coefficient_α_eV_Å": "under 0.05"}, "ground_state": {"method": "r²SCAN", "program": "dft", "energy_above_hull_meV_per_atom": 5, "magnetic_order": "none"}, "notes_on_the_results": {"notes": ["Without the coupling, neither edge is a threefold level that lies clear of the other bands, so no split-off energy is given.", "Spins at the valence edge: the band's two branches lie 4.0 meV apart. The edge lies 0.172 Å⁻¹ from the zone-boundary point k = (0.5, 0.5, 0), where time reversal makes them meet, and 12 meV higher than the band there. That is more than the splitting, so the edge has been moved by something else, and no linear coefficient describes it. Close to that point the band's branches part by 2αk, with α of 0.05 eV Å roughly along [0 2 −1] and under 0.05 across it, which doesn't count as the edge's.", "Spins at the conduction edge: the band's two branches lie within 1 meV of each other. Near Γ they have no splitting that is linear in k, or one with a coefficient under 0.05 eV Å. The fit gives about 0.019, which is too small to be resolved here."]}, "run_times": {"this_property": ["r²SCAN+SOC single point with band energies (28 atoms, 24 k-points, with a search for the band edges over many further k-points): 2.6 min on 16 vCPUs (AMD EPYC)."]}}